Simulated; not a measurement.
{"formula": "BaNd2S4", "space_group": "Pnma", "property": "orbital make-up of the electronic states", "method": {"name": "r²SCAN+rVV10, with Löwdin's projections of the states", "program": "our DFT code", "known_error": "In our tests on 61 crystals, our DFT code and VASP agreed within 0.05 eV on a centre and 1 point on a share nine times in ten, but another choice of orbitals often changes a share by 10 to 60% of itself, and typically moves a centre by 0.1 eV, or by 0.3 for an early metal's d and 0.7 for a metal's p."}, "notes": ["Our DFT code projects the states on free atoms' orbitals, made orthogonal by Löwdin's method, and our own script averages over energy, so counts and shares are approximate.", "A shell's centre is the mean energy of the middle 80% of its filled states, over all its element's atoms, and its marks are the means around their 10% and 90% points. Its count includes its share of the bonds, so a formally empty shell has one too.", "Energies are from the valence-band top, and states are counted down to −17 eV. A shell may have gaps between its marks, so its centre is a mean and needn't be a level. Weight in a distant band can pull a mark far out, and the centre too.", "The shares of the highest filled and the lowest empty state are means over any states that are degenerate with them. Those within 0.3 eV can differ, since a flatter band nearby can outweigh that state.", "The rest of the states lies in shells that aren't named, such as most elements' outer s, or in no orbital, as between the atoms. Most metals' empty p shells aren't projected on, so their neighbours' counts and shares take in part of that weight.", "The empty d shell of Ba is projected on for the shares, and not for the counts.", "The d shells of Ba and Nd are wide enough to take in part of the neighbours' states, so their weight in the filled states can be too high.", "These states are calculated without spin–orbit coupling, which would split Ba 5p.", "The remaining notes are on the crystal's structure and ground state.", "Nd is calculated as trivalent, with its 4f electrons held in the core, so their moment and levels are left out. Its PAW file is pslibrary's, regenerated with an added f projector that was set by agreement with VASP.", "The gap in r²SCAN+rVV10 is typically 20 to 30% too narrow, by our tests."], "caution": "The crystal's structure or ground state is in some doubt; see the notes after the results.", "values": {"filled_shells": {"Ba 5p": {"electrons_per_atom": 6.0, "centre_eV": -11.93, "lower_mark_eV": -12.6, "upper_mark_eV": -10.8}, "Nd 5d": {"electrons_per_atom": 1.8, "centre_eV": null, "lower_mark_eV": null, "upper_mark_eV": -1.0}, "S 3p": {"electrons_per_atom": 4.9, "centre_eV": -1.63, "lower_mark_eV": -2.8, "upper_mark_eV": -0.6}}, "shares_within_0.3_eV_of_the_valence_band_top_percent": {"S 3p": 92, "Nd 5d": 4, "Ba 5d": 1, "the rest": 3}, "shares_within_0.3_eV_of_the_conduction_band_bottom_percent": {"Nd 5d": 53, "Ba 5d": 33, "S 3p": 7, "the rest": 7}, "shares_of_the_highest_filled_state_percent": {"S 3p": 95, "Nd 5d": 2, "the rest": 2}, "shares_of_the_lowest_empty_state_percent": {"Nd 5d": 52, "Ba 5d": 36, "S 3p": 5, "the rest": 7}}, "structure": {"cell": {"a": 11.938, "b": 4.215, "c": 14.871}, "sites": [["Ba", "4c", 0.2596, 0.25, 0.1575], ["Nd", "4c", 0.0646, 0.25, 0.8911], ["Nd", "4c", 0.0999, 0.25, 0.3997], ["S", "4c", 0.0633, 0.25, 0.5849], ["S", "4c", 0.2776, 0.25, 0.817], ["S", "4c", 0.3544, 0.25, 0.5112], ["S", "4c", 0.4994, 0.25, 0.281]], "relaxed_in": "r²SCAN+rVV10", "starting_structure": "a calculated one from the Materials Project"}, "ground_state": {"method": "r²SCAN+rVV10", "program": "our DFT code", "energy_above_hull_meV_per_atom": 0, "magnetic_order_without_4f_moments": "none"}, "notes_on_the_results": {"notes": ["Part of Nd 5d lies far down, among the s bands, which pull its lower mark down to −10.9 eV, and can pull its centre too, which comes out at −2.91 eV, so neither is given as a value.", "The highest energy at which Ba 5p holds most of the states is −11.62 eV, with no empty range between that and the next filled states.", "The remaining notes are on the crystal's structure and ground state.", "Learned potentials relaxed some other structures of this formula and put them higher, and DFT didn't calculate them, so one may still be lower."]}, "run_times": {"this_property": ["Our DFT code, r²SCAN+rVV10 single point with density of states, 2 runs (28 atoms, 54 k-points, 260-point k-mesh for the density of states): 1.7 min each on 16 vCPUs (AMD EPYC).", "Of these, the runs added for the analysis of the shells (methods run: r²SCAN+rVV10) used 27 vCPU-minutes.", "Of these, the runs added for the analysis of the band edges (methods run: r²SCAN+rVV10) used 27 vCPU-minutes.", "A calculation may also rest on runs that weren't added for it."]}}